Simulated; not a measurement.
{"material": "amorphous Ca₀.₈Hf₀.₂O₁.₂ on GaN", "family": "amorphous insulators on GaN and silicon carbide", "design": {"channel": "GaN", "host": "Ca", "guest": "Hf", "share": 0.2, "nitrogen": 0}, "what": "one cell of amorphous Ca₀.₈Hf₀.₂O₁.₂", "formula": "Ca40Hf10O60", "method": "Quenched from the melt with the learned potential PET-MAD, which also gave the vibrations, and relaxed with its cell in r²SCAN (our DFT code). The gap with vibrations is from one snapshot, so its difference from the gap at rest is noisy. A gap is at Γ. It passes over one filled level for every 20 anions, and up to as many empty ones that are spread over fewer than ten atoms. Our DFT code is version 0.2.0, and VASP is version 6.6.1, in our patched build r10. PET-MAD gives forces in two ways, as the gradient of its energy and by a quicker direct prediction, which needn't agree with it. This cell was quenched with the gradient, and the glasses in the method's own check against measurements with the direct forces. The optical permittivity is from r²SCAN in VASP.", "check_against_measurements": {"summary": "Barriers for holes were compared with 18 photoemission values from three groups, mostly of simple oxides on GaN. A change of insulator within one group's values was 0.63 eV off, against 1.03 eV for predicting no change, but among the metal oxides alone it was hardly better than predicting no change. Barriers for electrons failed the same check (1.6 eV off, no better than no change), and oxynitrides, the interface's own dipole and the other properties are unchecked.", "properties": {"barrier for holes": {"bar": "missed, with an error in a change of 0.63 eV, where 0.5 was allowed and predicting no change gives 1.03", "least_change_taken_as_resolved": "0.65 eV"}}, "failed": {"barrier for electrons": "an error in a change of 1.63 eV, against a bar of 0.50 and 1.60 for predicting no change"}}, "known_limit": "Against 12 measured cases on GaN and SiC, ten of this method's conduction edges were within about 0.8 eV, as often high as low. MgO's was about 3 eV too low, and that of an oxide of Al and Ti 1.5 eV too high. So a change in the barrier for electrons between insulators was no better than predicting none.", "caveats": ["By our own rule, a cell is partly crystallised if its cations' strongest Bragg peak is over half a perfect crystal's. Glassy ones have 0.15 to 0.4 of it, and some lie between.", "The hybrid's gaps of these glasses can miss those of real films by about 2 eV either way. Silica's is 9.9 eV against a measured 8.9 (Afanas'ev and Stesmans, 2000), and MgO's barriers on GaN are 2.3 eV for holes and 0.1 for electrons, against a measured 1.2 and 2.8 (Supardan and colleagues, 2019)."], "quench_ps": 13.8, "partly_crystallised": false, "density_g_cm3": 4.274, "optical_permittivity_zz": 3.378, "gap_ev": {"r2scan": 3.479, "hse06": 4.414, "dielectric_dependent_pbe0": 5.54, "dielectric_dependent_pbe0_with_vibrations": 5.367}, "cations": {"Ca": {"anions_around": 5.225, "median_bond_angstrom": 2.338}, "Hf": {"anions_around": 5.6, "median_bond_angstrom": 2.077}}, "largest_force_left_ev_angstrom": 0.019, "structure_from_learned_potential": {"lattice_angstrom": [[11.907, 0.0, 0.0], [0.0, 11.907, 0.0], [0.0, 0.0, 11.907]], "sites_fractional": [["O", 0.5644, 0.5576, 0.3994], ["O", 0.3742, 0.2917, 0.8785], ["O", 0.7109, 0.9561, 0.5482], ["Hf", 0.7149, 0.4699, 0.3937], ["O", 0.4531, 0.8572, 0.454], ["Ca", 0.5602, 0.9051, 0.2101], ["O", 0.7137, 0.1303, 0.1581], ["O", 0.8514, 0.3762, 0.0944], ["O", 0.5871, 0.1693, 0.6759], ["Ca", 0.1905, 0.6873, 0.8483], ["O", 0.8538, 0.2023, 0.6876], ["Ca", 0.2026, 0.5851, 0.5228], ["O", 0.71, 0.8327, 0.309], ["Hf", 0.859, 0.4503, 0.9274], ["Ca", 0.2457, 0.2606, 0.5662], ["Hf", 0.4384, 0.1897, 0.7546], ["Ca", 0.034, 0.3701, 0.4245], ["Ca", 0.8577, 0.7157, 0.3521], ["Ca", 0.0174, 0.3804, 0.7013], ["Ca", 0.1792, 0.5802, 0.2298], ["Ca", 0.8795, 0.721, 0.8837], ["O", 0.8403, 0.4884, 0.7573], ["O", 0.5301, 0.2859, 0.083], ["Ca", 0.8858, 0.2062, 0.19], ["O", 0.513, 0.475, 0.7934], ["O", 0.434, 0.9421, 0.7024], ["O", 0.4142, 0.3273, 0.6415], ["O", 0.3722, 0.1195, 0.505], ["O", 0.9453, 0.0337, 0.2847], ["O", 0.5268, 0.5735, 0.0902], ["O", 0.2334, 0.0398, 0.968], ["Ca", 0.5338, 0.008, 0.5417], ["Hf", 0.5762, 0.2005, 0.2344], ["O", 0.7481, 0.0488, 0.8982], ["O", 0.6558, 0.8594, 0.0574], ["O", 0.0413, 0.4997, 0.5541], ["Ca", 0.7628, 0.0041, 0.3715], ["Ca", 0.8974, 0.1915, 0.8932], ["Ca", 0.1095, 0.0457, 0.1445], ["Hf", 0.2706, 0.331, 0.2614], ["Ca", 0.4364, 0.4355, 0.9975], ["O", 0.6599, 0.3898, 0.5329], ["O", 0.569, 0.6799, 0.6278], ["O", 0.022, 0.6948, 0.7588], ["O", 0.7484, 0.5769, 0.963], ["Ca", 0.5219, 0.2566, 0.4881], ["O", 0.6426, 0.3514, 0.2849], ["Ca", 0.8075, 0.8298, 0.628], ["Ca", 0.1884, 0.2267, 0.861], ["O", 0.7765, 0.608, 0.4779], ["O", 0.312, 0.4528, 0.1563], ["O", 0.9677, 0.5619, 0.0306], ["O", 0.2245, 0.3814, 0.4116], ["Ca", 0.7161, 0.3343, 0.7063], ["Ca", 0.8168, 0.9743, 0.0609], ["O", 0.0008, 0.6383, 0.2563], ["Ca", 0.3462, 0.0808, 0.3225], ["Ca", 0.6069, 0.8986, 0.8859], ["Ca", 0.6136, 0.7346, 0.4518], ["O", 0.9498, 0.7906, 0.5005], ["O", 0.0098, 0.3643, 0.8979], ["O", 0.47, 0.07, 0.1817], ["Ca", 0.1328, 0.467, 0.0101], ["Ca", 0.073, 0.8338, 0.6391], ["O", 0.3285, 0.5811, 0.6608], ["Ca", 0.5146, 0.5109, 0.5816], ["O", 0.7671, 0.5646, 0.233], ["O", 0.4135, 0.8261, 0.9118], ["O", 0.7309, 0.7827, 0.7951], ["Ca", 0.6811, 0.6846, 0.1091], ["Ca", 0.6385, 0.1765, 0.9706], ["O", 0.4181, 0.2697, 0.3108], ["O", 0.2059, 0.8742, 0.7824], ["Ca", 0.3844, 0.7101, 0.0528], ["O", 0.223, 0.9208, 0.3036], ["O", 0.0993, 0.0121, 0.5513], ["Hf", 0.3379, 0.9598, 0.8492], ["Ca", 0.0518, 0.9255, 0.3975], ["Ca", 0.0526, 0.9671, 0.8806], ["Ca", 0.6666, 0.4288, 0.1109], ["Ca", 0.3765, 0.1535, 0.0462], ["Ca", 0.7418, 0.0559, 0.7109], ["Ca", 0.4068, 0.7619, 0.647], ["O", 0.2919, 0.6325, 0.3623], ["O", 0.2913, 0.1155, 0.7377], ["O", 0.238, 0.7915, 0.5258], ["Hf", 0.3225, 0.7988, 0.3688], ["Ca", 0.9123, 0.6047, 0.6138], ["O", 0.4264, 0.7655, 0.2311], ["O", 0.4743, 0.0804, 0.8912], ["Ca", 0.6469, 0.6118, 0.795], ["O", 0.2013, 0.361, 0.7266], ["O", 0.052, 0.1335, 0.7932], ["O", 0.8726, 0.3978, 0.3372], ["O", 0.1967, 0.6742, 0.0559], ["Ca", 0.4478, 0.5641, 0.2626], ["Hf", 0.9226, 0.4898, 0.1996], ["O", 0.7478, 0.3213, 0.9023], ["O", 0.2842, 0.5211, 0.9018], ["O", 0.9683, 0.109, 0.045], ["Ca", 0.0307, 0.7308, 0.098], ["O", 0.0832, 0.4134, 0.2111], ["O", 0.0541, 0.2468, 0.5621], ["Ca", 0.278, 0.9849, 0.5921], ["Hf", 0.3435, 0.4469, 0.762], ["Hf", 0.9947, 0.1111, 0.6434], ["O", 0.9538, 0.8553, 0.9945], ["O", 0.926, 0.9603, 0.7028], ["O", 0.599, 0.1132, 0.3813], ["O", 0.2293, 0.1833, 0.1945]]}, "structure_after_r2scan": {"lattice_angstrom": [[11.919, 0.023, 0.141], [0.023, 11.897, 0.185], [0.141, 0.185, 11.918]], "sites_fractional": [["O", 0.5632, 0.5569, 0.4005], ["O", 0.3712, 0.2908, 0.88], ["O", 0.7153, 0.9661, 0.5494], ["Hf", 0.7145, 0.4686, 0.3913], ["O", 0.4538, 0.8569, 0.4544], ["Ca", 0.5636, 0.9077, 0.2149], ["O", 0.7154, 0.1317, 0.1589], ["O", 0.8504, 0.3757, 0.0942], ["O", 0.5881, 0.1696, 0.6771], ["Ca", 0.1871, 0.6882, 0.8543], ["O", 0.8562, 0.2054, 0.6891], ["Ca", 0.2047, 0.5815, 0.524], ["O", 0.7159, 0.838, 0.3121], ["Hf", 0.8602, 0.4499, 0.9253], ["Ca", 0.2487, 0.263, 0.5653], ["Hf", 0.4391, 0.1916, 0.7562], ["Ca", 0.0321, 0.3727, 0.4236], ["Ca", 0.8614, 0.7178, 0.352], ["Ca", 0.0179, 0.3773, 0.6991], ["Ca", 0.177, 0.577, 0.2331], ["Ca", 0.8758, 0.7229, 0.8828], ["O", 0.8394, 0.489, 0.7556], ["O", 0.5309, 0.2884, 0.0809], ["Ca", 0.8901, 0.2034, 0.1852], ["O", 0.5115, 0.4747, 0.7956], ["O", 0.4324, 0.9379, 0.703], ["O", 0.4163, 0.3294, 0.6408], ["O", 0.3737, 0.1208, 0.5064], ["O", 0.9492, 0.0362, 0.2856], ["O", 0.5244, 0.5737, 0.0903], ["O", 0.2317, 0.0396, 0.9694], ["Ca", 0.5347, 0.0066, 0.5429], ["Hf", 0.5746, 0.202, 0.2329], ["O", 0.7488, 0.0509, 0.8998], ["O", 0.6554, 0.861, 0.0605], ["O", 0.0402, 0.4999, 0.5519], ["Ca", 0.7643, 0.0097, 0.3705], ["Ca", 0.8971, 0.1907, 0.8909], ["Ca", 0.1142, 0.0454, 0.1445], ["Hf", 0.267, 0.33, 0.2584], ["Ca", 0.436, 0.4384, 0.9945], ["O", 0.6616, 0.3869, 0.5329], ["O", 0.5745, 0.6804, 0.6272], ["O", 0.0207, 0.6924, 0.7606], ["O", 0.7477, 0.5761, 0.9624], ["Ca", 0.5244, 0.2585, 0.4853], ["O", 0.6368, 0.352, 0.2871], ["Ca", 0.8048, 0.8332, 0.6281], ["Ca", 0.1852, 0.2244, 0.8619], ["O", 0.7773, 0.6044, 0.4729], ["O", 0.3112, 0.4545, 0.1548], ["O", 0.9672, 0.5617, 0.027], ["O", 0.2228, 0.3854, 0.407], ["Ca", 0.7176, 0.3355, 0.707], ["Ca", 0.8151, 0.9728, 0.0618], ["O", 0.9982, 0.6325, 0.2545], ["Ca", 0.3479, 0.0817, 0.3253], ["Ca", 0.604, 0.9018, 0.8904], ["Ca", 0.6144, 0.7314, 0.4475], ["O", 0.9495, 0.7895, 0.5024], ["O", 0.01, 0.3623, 0.8974], ["O", 0.4718, 0.0716, 0.1817], ["Ca", 0.1309, 0.4633, 0.0111], ["Ca", 0.0724, 0.8329, 0.6418], ["O", 0.3362, 0.5779, 0.6532], ["Ca", 0.5196, 0.5101, 0.5858], ["O", 0.7657, 0.5641, 0.2296], ["O", 0.4142, 0.8278, 0.9176], ["O", 0.7254, 0.7863, 0.7968], ["Ca", 0.6776, 0.6834, 0.1064], ["Ca", 0.638, 0.1768, 0.9715], ["O", 0.4145, 0.2698, 0.3078], ["O", 0.2038, 0.8757, 0.7868], ["Ca", 0.3832, 0.7133, 0.061], ["O", 0.2266, 0.9223, 0.3046], ["O", 0.101, 0.0118, 0.5513], ["Hf", 0.337, 0.9591, 0.8501], ["Ca", 0.0543, 0.9274, 0.3998], ["Ca", 0.0517, 0.9691, 0.8852], ["Ca", 0.6658, 0.4296, 0.1089], ["Ca", 0.376, 0.1519, 0.0453], ["Ca", 0.7424, 0.0585, 0.7122], ["Ca", 0.4095, 0.7599, 0.6433], ["O", 0.2887, 0.6345, 0.3602], ["O", 0.2944, 0.1156, 0.7395], ["O", 0.2386, 0.7898, 0.528], ["Hf", 0.3237, 0.799, 0.3703], ["Ca", 0.9113, 0.606, 0.6098], ["O", 0.4334, 0.7655, 0.2355], ["O", 0.4744, 0.0784, 0.8918], ["Ca", 0.6452, 0.6131, 0.7969], ["O", 0.2016, 0.3622, 0.7239], ["O", 0.0532, 0.1336, 0.7883], ["O", 0.8702, 0.3942, 0.337], ["O", 0.1961, 0.6741, 0.0576], ["Ca", 0.4464, 0.5582, 0.2664], ["Hf", 0.92, 0.4876, 0.1973], ["O", 0.7501, 0.3208, 0.9035], ["O", 0.279, 0.5199, 0.8982], ["O", 0.9716, 0.104, 0.0402], ["Ca", 0.0274, 0.7269, 0.0952], ["O", 0.0813, 0.4092, 0.2082], ["O", 0.0579, 0.2472, 0.5598], ["Ca", 0.2779, 0.9857, 0.596], ["Hf", 0.3418, 0.4462, 0.7612], ["Hf", 0.9946, 0.1104, 0.6418], ["O", 0.9475, 0.8521, 0.9939], ["O", 0.9244, 0.96, 0.7037], ["O", 0.5957, 0.112, 0.3798], ["O", 0.2303, 0.1826, 0.1926]]}, "run_times": ["r²SCAN and HSE06 on the channel's crystal in our DFT code (4 atoms): 11 s on 16 vCPUs (Intel Xeon).", "melt and quench of the insulator on the channel with PET-MAD, 10 runs (287 atoms): 629 to 2,311 s each on 16 vCPUs (AMD EPYC, Intel Xeon).", "r²SCAN relaxation of the stack in our DFT code, 10 runs (377 atoms): 457 to 1,131 s each on 16 vCPUs (AMD EPYC, Intel Xeon).", "melt, quench and vibrations of the glass with PET-MAD, on its energy's gradient, 6 runs (110 atoms): 3,279 to 3,488 s each on 4 vCPUs (AMD EPYC).", "r²SCAN relaxation of the glass in our DFT code, 6 runs (110 atoms): 111 to 725 s each on 16 vCPUs (AMD EPYC).", "levels of the glass in our DFT code, once with HSE06 and twice with dielectric-dependent PBE0, 6 runs (110 atoms): 353 to 1,319 s each on 16 vCPUs (AMD EPYC, Intel Xeon)."]}